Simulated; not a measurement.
{"formula": "MgAl2O4", "space_group": "Fd-3m", "property": "relaxed structure and ground state", "method": {"name": "r²SCAN+rVV10", "program": "dft", "in_general": "The crystal is relaxed with density functional theory in a plane-wave PAW code, using r²SCAN+rVV10, with spin. That is r²SCAN, a meta-GGA functional, with the nonlocal rVV10 term for dispersion forces. DFT starts from a learned potential's guess (PET-MAD or PET-OMat) where that lies near the starting structure, and from the starting structure too where the guess goes far. A few collinear magnetic orders are tried wherever a moment survives, and the relaxation keeps the starting symmetry unless such an order lowers it. All this is at 0 K, for perfectly ordered crystals, without zero-point energy, spin–orbit coupling or a Hubbard U."}, "values": {"volume_Å3_per_atom": 9.39, "density_g_per_cm3": 3.6, "formation_energy_eV_per_atom": -3.305, "cohesive_energy_eV_per_atom": 6.26, "band_gap_eV": 6.19, "least_direct_gap_eV": 6.2, "magnetic_order": "none"}, "structure": {"origin_choice": 2, "cell": {"a": 8.07}, "sites": [["Mg", "8a", 0.125, 0.125, 0.125], ["Al", "16d", 0.5, 0.5, 0.5], ["O", "32e", 0.2635, 0.2635, 0.2635]], "relaxed_in": "r²SCAN+rVV10", "starting_structure": "a measured one from the Crystallography Open Database", "before_relaxation": {"space_group": "Fd-3m", "origin_choice": 2, "cell": {"a": 8.09}, "sites": [["Mg", "8a", 0.125, 0.125, 0.125], ["Al", "16d", 0.5, 0.5, 0.5], ["O", "32e", 0.2633, 0.2633, 0.2633]]}}, "measured": ["Measured at an unlisted temperature: a = 8.090 Å (Finger et al., Physics and Chemistry of Minerals, 1986; COD 9005807). The relaxed volume is 0.7% smaller. In the measured cell, the relaxed fractional coordinates put every atom within 0.01 Å of its measured place."], "notes_on_the_results": {"notes": ["Relaxed MgAl₂O₄: space group Fd-3m, 14 atoms in the primitive cell, 9.39 Å³ per atom, 3.60 g/cm³", "Neighbours: Mg has 4 O at 1.94 Å [MgO₄ tetrahedron]. Al has 6 O at 1.91 Å [AlO₆ octahedron, angles 83 to 97°]. O has 3 Al at 1.91 Å and 1 Mg at 1.94 Å. The shortest Al–Al distance is 2.85 Å, Mg–Al 3.35 Å and Mg–Mg 3.49 Å.", "Formation energy: −3.305 eV per atom, from hcp Mg (space group P6_3/mmc), fcc Al (space group Fm-3m) and O₂ molecules.", "Cohesive energy: 6.26 eV per atom, from free atoms. The elements' own are Mg 1.82, Al 3.74, O 2.85.", "Magnetism: no moments survive from a start with parallel spins.", "Band gap (r²SCAN+rVV10): 6.19 eV, indirect, from a point near k = (0.22, 0.22, 0) to Γ. At their nearest, the two edges' k-points lie 0.24 Å⁻¹ apart. The least direct gap is 6.20 eV, at Γ. Here k is in the reciprocal axes of the conventional cell."]}, "run_times": {"this_calculation": ["r²SCAN+rVV10 single point, 2 runs (14 atoms): 4 s (7×7×7 k-mesh) and 10 s (4×4×4 k-mesh, spin-polarised) on 4 vCPUs (Intel Xeon).", "r²SCAN+rVV10 relaxation (14 atoms, 4×4×4 k-mesh, 4 steps): 11 s on 4 vCPUs (Intel Xeon).", "r²SCAN+rVV10 single point with band energies, 2 runs (14 atoms, 4×4×4 k-mesh): 4 s (bands at 33 k-points) and 4 s (bands at 11 k-points) on 4 vCPUs (Intel Xeon).", "Together these used 2.2 vCPU-minutes."]}}